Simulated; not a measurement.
{"formula": "Zr2AgIn", "space_group": "P4/mmm", "property": "relaxed structure and formation energy", "method": {"name": "r²SCAN", "program": "dft", "known_error": "On alloys and other crystals with few anions or none in our tests, it missed measured formation enthalpies by 0.05 eV per atom and volumes by 1.5% on average. Its competing phases and elements may have used any of our builds. Put on one zero, their energies agreed within 0.13 meV per atom in nine of ten, but about one magnetic run in fifty ended in another state."}, "notes": ["A learned potential took the relaxation's first steps, and DFT finished it. No distortion of lower symmetry was looked for, except any that an order of spins or orbitals brings, so the crystal may be unstable against one.", "The hull is built from a list of measured and predicted phases of these elements, in the same method. Most of those were relaxed by a learned potential and then loosely by DFT, which in a few left the potential's cell as it was.", "In our tests the cohesive energies of 22 transition metals missed by 0.4 eV per atom on average, and a compound carries its elements' errors in proportion.", "The states at the Fermi level are averaged over about 0.1 eV.", "The formation energy is relative to ω-Zr (lower in r²SCAN than its usual form), fcc Ag and tetragonal In.", "Our list of phases has no other structure of this formula, so none was compared."], "values": {"formation_energy_eV_per_atom": -0.224, "energy_above_hull_meV_per_atom": 54, "cohesive_energy_eV_per_atom": 4.39, "band_gap_eV": 0.0, "states_at_fermi_level_per_eV_per_atom": 0.78, "unenhanced_sommerfeld_coefficient_mJ_per_K2_per_mol_of_atoms": 1.85, "density_g_per_cm3": 8.08, "volume_Å3_per_atom": 20.82, "magnetic_order": "none", "dimensions_of_bonding": 3, "is_polar": false, "nearest_neighbours_Å": {"Zr–Ag": 3.01, "Zr–In": 3.12}, "neighbours": {"Zr": "4 Ag at 3.01 Å, 4 In at 3.12 Å and 4 Zr at 3.14 Å [cuboctahedron]", "Ag": "8 Zr at 3.01 Å and 4 Ag at 3.14 Å [cuboctahedron]", "In": "8 Zr at 3.12 Å and 4 In at 3.14 Å [cuboctahedron]"}, "lowest_mixture_of_other_formulas": [{"formula": "ZrAg", "space_group": "P4/nmm", "share_of_atoms": 0.5, "formation_energy_eV_per_atom": -0.123, "structure_is_from": "the Materials Project"}, {"formula": "ZrIn", "space_group": "P4/mmm", "share_of_atoms": 0.5, "formation_energy_eV_per_atom": -0.434, "structure_is_from": "the Materials Project"}], "energy_above_that_mixture_meV_per_atom": 54}, "structure": {"cell": {"a": 3.143, "c": 8.43}, "sites": [["Zr", "2g", 0, 0, 0.2405], ["Ag", "1c", 0.5, 0.5, 0], ["In", "1d", 0.5, 0.5, 0.5]], "relaxed_in": "r²SCAN", "before_relaxation": {"source": "a calculated one, made by putting other elements into a structure from the Materials Project or the Crystallography Open Database and relaxing it with the learned potential PET-OMat", "space_group": "P4/mmm", "cell": {"a": 3.178, "c": 8.364}, "sites": [["Zr", "2g", 0, 0, 0.2409], ["Ag", "1c", 0.5, 0.5, 0], ["In", "1d", 0.5, 0.5, 0.5]]}}, "notes_on_the_results": {"notes": ["No lower state came from starting with parallel or opposed spins."]}, "run_times": {"relaxation_and_ground_state": ["The learned potential PET-MAD, first guess at the structure, which DFT may not use (4 atoms): 9 s on 4 vCPUs (Intel Xeon).", "r²SCAN single point, 11 runs: from 4 s (4 atoms, 100 k-points, spin-polarised) to 25 s (8 atoms, 256 k-points, spin-polarised, light settings) on 4 vCPUs, summing to 2.0 min.", "r²SCAN relaxation, 2 runs (4 atoms, 5 steps): 10 s (432 k-points) and 27 s (2,560 k-points) on 4 vCPUs.", "r²SCAN single point with band energies (4 atoms, 588 k-points, bands at 247 k-points): 9 s on 4 vCPUs (AMD EPYC).", "Together these used 12 vCPU-minutes."]}}